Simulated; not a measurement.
{"formula": "BaSr4Au2", "space_group": "P2_1/m", "property": "relaxed structure and formation energy", "method": {"name": "r²SCAN", "program": "dft", "known_error": "On alloys and other crystals with few anions or none in our tests, it missed measured formation enthalpies by 0.05 eV per atom and volumes by 1.5% on average. Its competing phases and elements may have used any of our builds. Put on one zero, their energies agreed within 0.13 meV per atom in nine of ten, but about one magnetic run in fifty ended in another state."}, "notes": ["A learned potential took the relaxation's first steps, and DFT finished it. No distortion of lower symmetry was looked for, except any that an order of spins or orbitals brings, so the crystal may be unstable against one.", "In our tests the cohesive energies of 22 transition metals missed by 0.4 eV per atom on average, and a compound carries its elements' errors in proportion.", "The states at the Fermi level are averaged over about 0.1 eV.", "A label such as Sr1 counts that element's sites, in the structure's order.", "The formation energy is relative to bcc Ba, fcc Sr (ferromagnetic in r²SCAN, unlike the real metal; the moments lower that metal by about 8 meV per Sr atom) and fcc Au."], "structure": {"cell": {"a": 8.428, "b": 7.555, "c": 10.223, "beta": 117.19}, "sites": [["Ba", "2e", 0.0236, 0.25, 0.3054], ["Sr", "2e", 0.2723, 0.25, 0.7465], ["Sr", "2e", 0.6641, 0.25, 0.4938], ["Sr", "4f", 0.2731, 0.0009, 0.0822], ["Au", "2e", 0.5979, 0.25, 0.1155], ["Au", "2e", 0.9709, 0.25, 0.8368]], "relaxed_in": "r²SCAN", "before_relaxation": {"source": "a calculated one from the Alexandria database", "space_group": "P2_1/m", "cell": {"a": 8.639, "b": 7.359, "c": 9.953, "beta": 114.99}, "sites": [["Ba", "2e", 0.0135, 0.25, 0.3208], ["Sr", "2e", 0.31, 0.25, 0.7593], ["Sr", "2e", 0.6362, 0.25, 0.4876], ["Sr", "4f", 0.2567, 0.0007, 0.0797], ["Au", "2e", 0.5943, 0.25, 0.1238], ["Au", "2e", 0.9756, 0.25, 0.8118]]}}, "values": {"formation_energy_eV_per_atom": -0.456, "cohesive_energy_eV_per_atom": 2.75, "band_gap_eV": 0.0, "states_at_fermi_level_per_eV_per_atom": 0.69, "unenhanced_sommerfeld_coefficient_mJ_per_K2_per_mol_of_atoms": 1.63, "density_g_per_cm3": 5.06, "volume_Å3_per_atom": 41.35, "magnetic_order": "antiferromagnetic", "kind_of_order_is_decided_in_this_method": false, "net_moment_μB_per_formula_unit": 0.0, "formation_energy_with_spin_orbit_eV_per_atom": -0.461, "band_gap_with_spin_orbit_eV": 0.0, "states_at_fermi_level_with_spin_orbit_per_eV_per_atom": 0.71, "dimensions_of_bonding": 3, "is_polar": false, "nearest_neighbours_Å": {"Sr–Au": 3.07, "Ba–Au": 3.21}, "neighbours": {"Ba": "3 Au (1 at 3.21 and 2 at 4.06 Å) and 3 Sr (1 at 4.01 and 2 at 4.06 Å)", "Sr1": "4 Au (1 at 3.07, 1 at 3.51 and 2 at 4.01 Å), 4 Sr (2 at 3.90 and 2 at 3.91 Å) and 1 Ba at 4.01 Å", "Sr2": "2 Au at 3.27 and 3.65 Å (143° apart)", "Sr3": "4 Au at 3.17 to 3.30 Å, 4 Sr at 3.76 to 3.91 Å and 1 Ba at 4.06 Å", "Au1": "1 Ba at 3.21 Å and 8 Sr at 3.21 to 4.01 Å", "Au2": "6 Sr at 3.07 to 3.27 Å and 2 Ba at 4.06 Å"}, "energy_above_hull_meV_per_atom": null}, "notes_on_the_results": {"notes": ["The energy above the hull has no value, since the competing phases weren't searched for spins that no one atom holds, which could lower them too. Nor were the elements, so the formation energy may be too low. The crystal's state without spin lies at least 64 meV per atom above the hull, by our list of measured and predicted phases in the same method, and perhaps much more.", "The values with spin–orbit coupling rest on a further run, with no atom moved and the spins started along c. All the others leave it out. The coupling's change in the states at the Fermi level is only rough, above all near a band's edge, since its tetrahedra aren't corrected for the bands' curvature.", "The magnetic order is undecided, since the lowest states are too close to rank with confidence. The spin density's absolute value adds up to 1.84 μB per formula unit, and the moments within atomic spheres, without their signs, to 0.09. Before it's relaxed, this state lies 7.8 meV per atom below the one without spin. Another pattern of the spins is too close in energy to rank, so the pattern is in doubt, and with it the bands near the Fermi level. DFT often gives a metal weak moments that the real one lacks, so this one's may not be real."]}, "run_times": {"relaxation_and_ground_state": ["The learned potential PET-MAD, first guess at the structure, which DFT may not use (14 atoms): 14 s on 4 vCPUs (AMD EPYC).", "r²SCAN single point, 2 runs (14 atoms): 24 s (60 k-points, light settings) and 54 s (3×3×3 k-mesh, spin-polarised) on 4 vCPUs.", "r²SCAN single point (14 atoms, 60 k-points, spin-polarised, light settings): 27 s on 16 vCPUs (Intel Xeon).", "r²SCAN relaxation, 2 runs (14 atoms): 76 s (160 k-points, 5 steps) and 4.8 min (72 k-points, spin-polarised, 8 steps) on 16 vCPUs (Intel Xeon).", "r²SCAN single point, 24 runs: from 42 s (14 atoms, 48 k-points, light settings) to 34 min (28 atoms, 24 k-points, spin-polarised, light settings) on 4 vCPUs (Intel Xeon), summing to 3.9 h.", "r²SCAN single point, 3 runs (spin-polarised): from 4.0 min (28 atoms, 96 k-points) to 11 min (14 atoms, 420 k-points) on 16 vCPUs (Intel Xeon), summing to 19 min.", "r²SCAN relaxation (28 atoms, 96 k-points, spin-polarised, 5 steps): 3.8 min on 16 vCPUs (Intel Xeon).", "r²SCAN single point with band energies (28 atoms, 96 k-points, bands at 100 k-points, spin-polarised): 12 min on 16 vCPUs (Intel Xeon).", "r²SCAN single point with density of states (28 atoms, 18 k-points, 144-point k-mesh for the density of states, spin-polarised): 4.3 min on 16 vCPUs (Intel Xeon).", "r²SCAN+SOC single point with density of states (28 atoms, 18 k-points, 144-point k-mesh for the density of states): 66 min on 32 vCPUs (Intel Xeon).", "Together these used 63 vCPU-hours."]}}